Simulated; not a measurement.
{"formula": "La2Au3", "space_group": "I4/mmm", "property": "orbital make-up of the electronic states", "method": {"name": "r²SCAN, with Löwdin's projections of the states", "program": "our DFT code", "known_error": "In our tests on 61 crystals, our DFT code and VASP agreed within 0.05 eV on a centre and 1 point on a share nine times in ten, but another choice of orbitals often changes a share by 10 to 60% of itself, and typically moves a centre by 0.1 eV, or by 0.3 for an early metal's d and 0.7 for a metal's p."}, "notes": ["Our DFT code projects the states on free atoms' orbitals, made orthogonal by Löwdin's method, and our own script averages over energy, so counts and shares are approximate.", "A shell's centre is the mean energy of the middle 80% of its filled states, over all its element's atoms, and its marks are the means around their 10% and 90% points. Its count includes its share of the bonds, so a formally empty shell has one too.", "Energies are from the Fermi level, and states are counted down to −12 eV, or −17 for La 5d. A shell may have gaps between its marks, so its centre is a mean and needn't be a level. Weight in a distant band can pull a mark far out, and the centre too.", "Densities of states are of both spins, and are converged to about 5%, except beside narrow peaks and in dips. Those at the Fermi level are averaged over about 0.1 eV, so beside a steep edge they take in its tail.", "The rest of the states lies in shells that aren't named, such as most elements' outer s, or in no orbital, as between the atoms. Most metals' empty p shells aren't projected on, so their neighbours' counts and shares take in part of that weight.", "The d shell of La is wide enough to take in part of the neighbours' states, so its weight in the filled states and at the Fermi level can be too high.", "The f shell of La is empty in the free atom, so its count is mixed in from other states, and its weight in the filled states and at the Fermi level depends much on the projection.", "These states are calculated without spin–orbit coupling, which would split Au 5d."], "structure": {"cell": {"a": 3.863, "c": 16.882}, "sites": [["La", "4e", 0, 0, 0.388], ["Au", "2a", 0, 0, 0], ["Au", "4e", 0, 0, 0.2023]], "relaxed_in": "r²SCAN", "starting_structure": "a calculated one from the Alexandria database"}, "values": {"filled_shells": {"La 5d": {"electrons_per_atom": 2.3, "centre_eV": -2.72, "lower_mark_eV": -5.6, "upper_mark_eV": -0.3}, "La 4f": {"electrons_per_atom": 0.2, "centre_eV": -2.61, "lower_mark_eV": -5.3, "upper_mark_eV": -0.2}, "Au 5d": {"electrons_per_atom": 9.6, "centre_eV": -4.76, "lower_mark_eV": -5.6, "upper_mark_eV": -3.9}}, "states_at_the_fermi_level_per_eV_per_atom": 0.57, "mean_states_per_eV_per_atom_in_ranges_from_the_fermi_level": {"−1.5 to 0 eV": 0.4, "−0.3 to 0 eV": 0.5, "0 to 0.3 eV": 0.64, "0 to 1.5 eV": 0.95}, "shares_at_the_fermi_level_percent": {"La 5d": 58, "La 4f": 7, "Au 5d": 6, "the rest": 28}, "states_at_the_fermi_level_per_eV_per_atom_of_its_element": {"La 5d": 0.83, "La 4f": 0.1, "Au 5d": 0.061}}, "ground_state": {"method": "r²SCAN", "program": "our DFT code", "energy_above_hull_meV_per_atom": 49, "magnetic_order": "none"}, "notes_on_the_results": {"notes": ["Within 1.5 eV of the Fermi level the density of states, per eV and atom and averaged over about 0.1 eV, is highest (1.79) at the upper end of that range. Within 1.5 eV of the Fermi level it is lowest (0.031) at the lower end of that range.", "The remaining notes are on the crystal's structure and ground state.", "Another structure of this formula, one from Alexandria in space group Cmcm, lies 36 meV per atom below the crystal."]}, "run_times": {"this_property": ["Our DFT code, r²SCAN single point with density of states (5 atoms, 10×10×10 k-mesh, 17×17×17 k-mesh for the density of states): 30 s on 16 vCPUs (Intel Xeon)."]}}